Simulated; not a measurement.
{"material": "amorphous SiO₂/largely crystalline HfO₂ with an oxide layer of Gd, at 10.9×10¹⁴ cations/cm²", "family": "thinner and thicker dipole layers between amorphous silica and largely crystalline hafnia", "design": {"dopant": "Gd", "codopant": null, "share": 50, "cations": 12}, "added_cations_1e14_per_cm2": {"Gd": 10.88}, "method": "Learned potentials made this structure. NEP89 quenched the two films, and PET-MAD relaxed them, and then, with every mass set to 25 u, melted the middle of the stack at 5000 K, held it at 3200 K for 4.5 ps, cooled it to 1400 K in 9 ps and then to 100 K, and relaxed it. r²SCAN in VASP at 420 eV (PAW, Γ point, dipole correction) then relaxed it for up to 12 steps, towards 0.12 eV/Å. Atoms tagged 0 stayed where the potentials put them, and those tagged 2 moved as one body. A threshold shift is the vacuum step of a blank, which is the same stack with a layer of HfO₂, less this stack's. The learned potential is poor for open 4f shells, so it melted Y in place of Gd, and only the DFT relaxation tells the two apart. There Gd is trivalent, with its 4f electrons held in the core, so their levels are left out of the gap. Our DFT code has no PAW file of Eu, Gd or Yb with 4f in the core, so VASP calculated these cells. The undoped ones are our DFT code's. The blank's layer has as many cations as this one. What HSE06 adds to the blank is taken from a blank with eight. No cell was tested for whether bonds still join the silica to the hafnia.", "check_against_measurements": "At this dose the method failed its check. With La, Al and Y, mean shifts from the blank were 0.37 V off, where predicting no shift gives 0.29, though the three came out in the measured order. From the stack with no layer, which wasn't the check's zero, they were 0.20 V off. The measured values were interpolated or scaled from other doses, and the other elements and quantities are unchecked at this one. Measured with Gd alone, in other stacks: about −0.35 V from a cap of unknown dose, though +0.11 V without the gate's silicon overlayer (Caraveo-Frescas et al., Applied Physics Letters, 2012).", "limits": "There is no silicon channel, gate metal or fixed charge, and the layer was put at the interface by hand. The potentials have no explicit long-range electrostatics. PET-MAD's energies favour large dipoles more than r²SCAN's do, so it probably exaggerates differences between layers. The slab's free faces can set its gap. The melt's height is fixed by an assumed volume for each oxide, which the added thickness mostly repeats.", "note": "This is one small glass. Its step scatters from glass to glass by 0.6 to 1.2 V, depending on the layer, so only the mean of many is a prediction. A state's shares are of its weight inside VASP's PAW spheres, and another division would give other shares.", "zero_of_the_shifts": "The blank only adds HfO₂ to HfO₂, which should shift nothing, yet its vacuum step lies 0.41 ± 0.05 V from that of the stack with no layer, for an unknown cause. So the zero of these shifts is unsure by about that much, and those from the blank were mostly more negative than the measured ones.", "threshold_shift_of_all_cells_V": {"mean": -0.701, "standard_error": 0.078, "cells": 128, "mean_from_the_stack_with_no_layer": -0.291}, "r2SCAN": {"vacuum_step_hafnia_less_silica_eV": -1.49, "slab_gap_eV": 3.77, "highest_filled_state_shares": {"Si": 0.01, "O": 0.97, "Hf": 0.0, "Gd": 0.02}, "lowest_empty_state_shares": {"Si": 0.0, "O": 0.15, "Hf": 0.85, "Gd": 0.0}, "threshold_shift_V": -0.173, "largest_force_left_eV_per_angstrom": 0.642, "dopants": {"Gd": {"effective_coordination_number": 5.76, "oxygen_bond_angstrom": 2.324, "share_of_its_oxygens_on_Si": 0.48, "share_of_its_oxygens_on_Hf": 0.42}}, "Si_O_Si_bridges": 39, "oxygens_on_one_Si": 17, "O_O_bonds": 0}, "structure_from_the_learned_potentials": {"cell_angstrom": [10.5, 10.5, 30.0], "elements": "Si O O Si O O O O O O O O O O Si O O O O Si O Si O Si O O O Si O O Si O Si Si O O O O O Si O O Si Si Si Si Si O O O O O O Si Si O O O Si Si Si Si O O O O O O Si Si O O O O O Hf O O Hf Hf O O O Hf Hf O Hf O Hf O O Hf O O O O O O O O O O Hf Hf O Hf O Hf Hf Hf O O Hf O O O O O O O O Hf O O O O O O Hf O O Hf O Hf Hf O Hf O Hf Hf Hf O O O Gd Gd Gd O O Gd O O Gd O O O Gd O O O O Gd O O Gd O Gd Gd Gd O O O Gd O", "tags": "011000001100101101111111010100100110011011101011111001101100001100000110122221121212221222111222221221211121111121112211121121211222111122212122111111111111111111111111111111", "positions_angstrom": [[5.218, 5.362, 7.771], [2.446, 8.672, 11.921], [8.532, 3.515, 9.049], [4.324, 3.213, 5.882], [1.137, 1.319, 5.698], [6.629, 0.207, 5.9], [0.399, 10.289, 7.852], [4.559, 6.758, 7.212], [2.335, 6.296, 10.563], [3.185, 0.469, 12.747], [2.836, 3.386, 5.24], [2.194, 7.564, 6.428], [0.953, 8.38, 9.748], [7.838, 1.337, 8.018], [2.184, 2.53, 9.097], [7.255, 9.599, 11.277], [4.456, 1.588, 6.011], [9.05, 9.322, 9.47], [4.344, 9.99, 10.518], [0.637, 3.102, 11.673], [5.619, 5.393, 9.328], [3.922, 10.284, 9.004], [2.052, 4.008, 12.0], [5.828, 5.608, 10.95], [0.028, 6.51, 5.28], [0.748, 2.118, 12.974], [10.154, 7.907, 7.433], [10.005, 8.803, 16.064], [5.563, 3.87, 5.006], [4.366, 4.037, 7.305], [2.953, 4.846, 10.902], [4.326, 9.26, 6.06], [7.028, 4.199, 5.708], [8.911, 5.022, 8.801], [0.662, 9.5, 15.155], [3.38, 8.829, 8.424], [7.637, 2.713, 5.916], [2.927, 1.081, 9.033], [4.415, 5.032, 11.567], [1.472, 2.885, 5.977], [3.82, 3.601, 17.347], [9.867, 9.944, 11.994], [5.369, 10.054, 17.356], [0.607, 7.782, 6.11], [1.425, 7.572, 11.09], [0.201, 0.11, 6.231], [8.759, 10.121, 10.867], [7.007, 4.923, 11.811], [0.294, 7.076, 12.086], [9.165, 4.607, 14.58], [8.697, 1.222, 10.504], [1.792, 2.91, 7.568], [9.182, 0.542, 5.919], [6.488, 8.392, 12.052], [7.776, 2.096, 9.463], [9.522, 5.233, 7.329], [6.466, 2.383, 10.326], [3.036, 3.823, 9.64], [10.381, 8.952, 8.665], [7.81, 1.194, 6.416], [5.103, 0.162, 6.452], [3.623, 8.076, 6.999], [8.908, 6.093, 9.899], [0.973, 2.424, 10.203], [5.194, 0.178, 8.06], [0.514, 9.245, 5.396], [6.644, 5.122, 7.003], [0.252, 3.848, 5.504], [9.777, 5.136, 5.742], [3.782, 9.682, 11.992], [5.13, 9.109, 12.766], [8.309, 4.967, 5.02], [0.116, 9.808, 21.32], [5.422, 8.42, 23.169], [5.424, 5.701, 22.985], [1.926, 6.955, 24.566], [1.925, 5.702, 22.985], [2.123, 1.995, 19.0], [8.79, 5.738, 20.887], [5.42, 1.7, 24.558], [5.448, 2.101, 19.214], [3.67, 0.407, 24.923], [3.829, 9.735, 21.121], [7.171, 9.538, 23.455], [0.173, 4.293, 23.472], [1.92, 3.175, 23.176], [3.4, 8.483, 19.598], [7.169, 2.847, 24.992], [8.919, 1.7, 24.561], [8.922, 3.178, 23.18], [8.856, 9.946, 19.27], [3.756, 3.239, 19.459], [5.985, 0.794, 16.48], [7.171, 8.102, 24.989], [1.916, 0.452, 22.971], [8.926, 5.706, 22.991], [8.919, 0.453, 22.972], [1.924, 8.422, 23.168], [7.455, 3.03, 17.431], [0.17, 2.847, 24.994], [5.42, 0.449, 22.971], [5.46, 4.749, 19.275], [3.672, 4.29, 23.465], [1.929, 0.854, 20.829], [0.174, 4.874, 21.254], [5.379, 6.003, 20.857], [3.674, 8.104, 24.987], [2.022, 5.737, 20.851], [7.131, 3.317, 19.508], [2.351, 4.956, 16.978], [7.104, 7.019, 21.052], [3.673, 4.482, 21.259], [5.423, 6.954, 24.567], [5.283, 7.654, 19.347], [9.314, 7.441, 20.03], [7.136, 9.798, 21.294], [7.169, 0.405, 24.928], [3.676, 5.658, 24.94], [3.623, 7.023, 21.087], [2.031, 1.433, 15.224], [1.852, 9.944, 19.385], [3.673, 9.538, 23.451], [7.134, 4.511, 21.317], [0.214, 1.864, 20.93], [7.173, 5.659, 24.945], [0.31, 4.518, 17.094], [8.923, 8.425, 23.177], [8.746, 4.682, 19.192], [8.91, 0.754, 20.907], [5.423, 3.174, 23.173], [0.18, 5.659, 24.948], [1.919, 1.7, 24.559], [8.768, 2.035, 19.333], [5.524, 0.681, 20.778], [7.351, 8.376, 19.542], [7.544, 7.199, 17.976], [0.174, 9.54, 23.453], [0.168, 0.405, 24.928], [8.925, 6.957, 24.573], [0.127, 8.813, 19.51], [7.172, 4.292, 23.47], [3.725, 1.806, 21.03], [3.67, 2.848, 24.989], [0.177, 8.103, 24.987], [8.631, 5.545, 16.631], [6.952, 9.813, 14.63], [1.717, 0.397, 17.059], [1.598, 7.393, 19.732], [2.159, 4.226, 15.107], [5.478, 6.754, 17.206], [6.449, 5.235, 16.107], [9.828, 3.975, 11.743], [3.07, 2.63, 13.75], [5.184, 2.921, 13.985], [9.656, 7.275, 15.847], [0.232, 9.12, 17.527], [9.046, 5.834, 12.563], [5.937, 7.227, 11.086], [10.36, 1.749, 17.08], [8.66, 9.763, 16.012], [5.704, 8.8, 16.373], [0.197, 3.166, 15.229], [7.403, 7.92, 13.285], [2.109, 4.628, 19.156], [0.13, 3.216, 18.955], [7.511, 1.175, 13.849], [1.014, 10.373, 13.248], [8.314, 0.96, 17.446], [6.85, 2.68, 12.508], [3.271, 6.642, 17.302], [6.224, 10.085, 18.807], [3.82, 9.913, 17.844], [5.7, 3.182, 16.145], [7.124, 1.863, 21.118]]}, "structure_after_r2SCAN": {"cell_angstrom": [10.5, 10.5, 30.0], "elements": "Si O O Si O O O O O O O O O O Si O O O O Si O Si O Si O O O Si O O Si O Si Si O O O O O Si O O Si Si Si Si Si O O O O O O Si Si O O O Si Si Si Si O O O O O O Si Si O O O O O Hf O O Hf Hf O O O Hf Hf O Hf O Hf O O Hf O O O O O O O O O O Hf Hf O Hf O Hf Hf Hf O O Hf O O O O O O O O Hf O O O O O O Hf O O Hf O Hf Hf O Hf O Hf Hf Hf O O O Gd Gd Gd O O Gd O O Gd O O O Gd O O O O Gd O O Gd O Gd Gd Gd O O O Gd O", "tags": "011000001100101101111111010100100110011011101011111001101100001100000110122221121212221222111222221221211121111121112211121121211222111122212122111111111111111111111111111111", "positions_angstrom": [[5.218, 5.362, 7.771], [2.536, 8.5, 11.792], [8.586, 3.509, 9.012], [4.324, 3.213, 5.882], [1.137, 1.319, 5.698], [6.629, 0.207, 5.9], [0.399, 10.289, 7.852], [4.559, 6.758, 7.212], [2.237, 6.183, 10.298], [3.155, 0.342, 12.571], [2.836, 3.386, 5.24], [2.194, 7.564, 6.428], [0.957, 8.416, 9.746], [7.838, 1.337, 8.018], [2.187, 2.489, 9.058], [7.118, 9.701, 11.176], [4.456, 1.588, 6.011], [9.012, 9.238, 9.442], [4.42, 9.932, 10.449], [0.515, 3.106, 11.486], [5.575, 5.262, 9.317], [3.924, 10.275, 8.978], [1.938, 3.986, 11.852], [5.739, 5.609, 10.902], [0.028, 6.51, 5.28], [0.647, 1.986, 12.658], [10.154, 7.907, 7.433], [9.829, 8.234, 15.508], [5.563, 3.87, 5.006], [4.366, 4.037, 7.305], [2.908, 4.795, 10.805], [4.326, 9.26, 6.06], [7.028, 4.199, 5.708], [8.924, 5.029, 8.801], [0.564, 9.07, 14.797], [3.38, 8.829, 8.424], [7.637, 2.713, 5.916], [2.896, 1.03, 9.046], [4.299, 5.145, 11.563], [1.472, 2.885, 5.977], [3.489, 3.351, 16.865], [9.592, 9.774, 12.071], [5.163, 9.682, 16.828], [0.607, 7.782, 6.11], [1.459, 7.472, 10.977], [0.201, 0.11, 6.231], [8.686, 10.083, 10.793], [6.919, 5.041, 11.814], [0.386, 7.035, 12.051], [8.707, 4.152, 14.16], [8.853, 1.164, 10.408], [1.792, 2.91, 7.568], [9.182, 0.542, 5.919], [6.444, 8.334, 11.786], [7.853, 2.097, 9.482], [9.522, 5.233, 7.329], [6.682, 2.421, 10.527], [3.136, 3.683, 9.645], [10.381, 8.952, 8.665], [7.81, 1.194, 6.416], [5.103, 0.162, 6.452], [3.623, 8.076, 6.999], [8.888, 6.124, 9.878], [0.871, 2.475, 10.018], [5.194, 0.178, 8.06], [0.514, 9.245, 5.396], [6.644, 5.122, 7.003], [0.252, 3.848, 5.504], [9.777, 5.136, 5.742], [3.797, 9.566, 11.872], [5.12, 8.96, 12.645], [8.309, 4.967, 5.02], [-0.13, 9.339, 20.765], [5.176, 7.958, 22.576], [5.177, 5.239, 22.391], [1.679, 6.493, 23.973], [1.678, 5.24, 22.391], [1.936, 1.54, 18.484], [8.538, 5.33, 20.343], [5.174, 1.238, 23.965], [5.203, 1.709, 18.615], [3.424, -0.055, 24.329], [3.542, 9.297, 20.491], [6.925, 9.076, 22.862], [-0.074, 3.83, 22.879], [1.673, 2.713, 22.583], [3.104, 7.935, 18.909], [6.922, 2.385, 24.399], [8.672, 1.238, 23.967], [8.675, 2.716, 22.586], [8.638, 9.529, 18.69], [3.511, 2.825, 18.935], [5.72, 0.48, 16.008], [6.924, 7.64, 24.395], [1.669, -0.011, 22.378], [8.679, 5.244, 22.397], [8.672, -0.009, 22.378], [1.677, 7.96, 22.575], [7.311, 2.781, 16.973], [-0.077, 2.384, 24.4], [5.174, -0.013, 22.377], [5.241, 4.311, 18.739], [3.425, 3.828, 22.872], [1.756, 0.348, 20.24], [-0.082, 4.403, 20.68], [5.134, 5.579, 20.28], [3.427, 7.641, 24.394], [1.767, 5.307, 20.325], [6.895, 2.889, 19.025], [2.036, 4.719, 16.583], [6.85, 6.572, 20.491], [3.432, 4.047, 20.706], [5.176, 6.492, 23.974], [5.073, 7.25, 18.807], [9.014, 7.03, 19.499], [6.901, 9.341, 20.722], [6.922, -0.057, 24.334], [3.429, 5.196, 24.346], [3.376, 6.571, 20.451], [1.872, 1.11, 14.802], [1.589, 9.456, 18.774], [3.426, 9.076, 22.858], [6.909, 4.073, 20.77], [0.004, 1.344, 20.355], [6.926, 5.196, 24.352], [0.056, 4.173, 16.646], [8.676, 7.962, 22.584], [8.494, 4.283, 18.68], [8.679, 0.294, 20.328], [5.176, 2.712, 22.58], [-0.066, 5.197, 24.355], [1.672, 1.238, 23.966], [8.506, 1.611, 18.806], [5.263, 0.229, 20.187], [7.102, 7.974, 19.017], [7.309, 6.835, 17.411], [-0.073, 9.078, 22.86], [-0.079, -0.057, 24.335], [8.678, 6.495, 23.98], [-0.149, 8.35, 18.972], [6.925, 3.83, 22.877], [3.517, 1.367, 20.477], [3.423, 2.386, 24.395], [-0.07, 7.641, 24.393], [8.321, 5.112, 16.243], [6.91, 9.798, 14.19], [1.479, -0.077, 16.559], [1.27, 6.933, 19.276], [1.887, 4.034, 14.715], [5.227, 6.489, 16.602], [6.167, 4.9, 15.597], [9.742, 4.016, 11.668], [2.987, 2.501, 13.444], [5.181, 2.679, 13.674], [9.497, 6.753, 14.93], [-0.022, 8.319, 17.004], [8.976, 6.006, 12.608], [5.85, 7.247, 10.786], [10.206, 1.359, 16.629], [8.51, 9.206, 15.567], [5.624, 8.515, 15.787], [-0.113, 2.762, 14.804], [7.423, 7.8, 12.929], [1.852, 4.199, 18.66], [-0.105, 2.779, 18.503], [7.969, 1.286, 14.313], [0.955, 10.213, 13.018], [8.146, 0.667, 16.781], [7.246, 2.931, 12.739], [2.972, 6.443, 17.102], [5.971, 9.69, 18.295], [3.607, 9.451, 17.246], [5.46, 2.832, 15.87], [6.86, 1.395, 20.557]]}, "run_times": ["melt and quench of 2 cells with the learned potential PET-MAD, 64 runs (174 atoms): 2,160 to 6,438 s each on 4 vCPUs (AMD EPYC, Intel Xeon).", "r²SCAN relaxation in VASP, 128 runs (174 atoms): 1,332 to 7,507 s each on 16 vCPUs (AMD EPYC, Intel Xeon).", "HSE06 single point in VASP, 4 runs (174 atoms): 1,498 to 1,744 s each on 16 vCPUs (AMD EPYC)."]}